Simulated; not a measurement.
{"formula": "CaZnIn5", "space_group": "P4/mmm", "property": "orbital make-up of the electronic states", "method": {"name": "r²SCAN, with Löwdin's projections of the states", "program": "our DFT code", "known_error": "In our tests on 61 crystals, our DFT code and VASP agreed within 0.05 eV on a centre and 1 point on a share nine times in ten, but another choice of orbitals often changes a share by 10 to 60% of itself, and typically moves a centre by 0.1 eV, or by 0.3 for an early metal's d and 0.7 for a metal's p."}, "notes": ["Our DFT code projects the states on free atoms' orbitals, made orthogonal by Löwdin's method, and our own script averages over energy, so counts and shares are approximate.", "A shell's centre is the mean energy of the middle 80% of its filled states, over all its element's atoms, and its marks are the means around their 10% and 90% points. Its count includes its share of the bonds, so a formally empty shell has one too.", "In our tests against measurement (in arXiv:1505.05245 and arXiv:2007.11150), r²SCAN put the d states of Zn and Cd 1.6 to 3.2 eV too high.", "Energies are from the Fermi level, and states are counted down to −17 eV. A shell may have gaps between its marks, so its centre is a mean and needn't be a level. Weight in a distant band can pull a mark far out, and the centre too.", "Densities of states are of both spins, and are converged to about 5%, except beside narrow peaks and in dips. Those at the Fermi level are averaged over about 0.1 eV, so beside a steep edge they take in its tail.", "The rest of the states lies in shells that aren't named, such as most elements' outer s, or in no orbital, as between the atoms. Most metals' empty p shells aren't projected on, so their neighbours' counts and shares take in part of that weight.", "The empty d shell of Ca is projected on for the shares, and not for the counts.", "The d shell of Ca is wide enough to take in part of the neighbours' states, so its weight at the Fermi level can be too high.", "These states are calculated without spin–orbit coupling, which would split In 5p."], "values": {"filled_shells": {"Zn 3d": {"electrons_per_atom": 9.9, "centre_eV": -7.85, "lower_mark_eV": -8.0, "upper_mark_eV": -7.7}, "In 5s": {"electrons_per_atom": 1.3, "centre_eV": -5.19, "lower_mark_eV": -8.4, "upper_mark_eV": -1.4}, "In 5p": {"electrons_per_atom": 2.2, "centre_eV": -3.08, "lower_mark_eV": -7.3, "upper_mark_eV": -0.6}}, "states_at_the_fermi_level_per_eV_per_atom": 0.35, "mean_states_per_eV_per_atom_in_ranges_from_the_fermi_level": {"−1.5 to 0 eV": 0.4, "−0.3 to 0 eV": 0.39, "0 to 0.3 eV": null, "0 to 1.5 eV": 0.4}, "shares_at_the_fermi_level_percent": {"In 5p": 60, "In 5s": 20, "Ca 3d": 12, "Zn 3d": 1, "the rest": 7}, "states_at_the_fermi_level_per_eV_per_atom_of_its_element": {"Ca 3d": 0.31, "Zn 3d": 0.014, "In 5s": 0.1, "In 5p": 0.29}}, "structure": {"cell": {"a": 4.808, "c": 7.551}, "sites": [["Ca", "1a", 0, 0, 0], ["Zn", "1b", 0, 0, 0.5], ["In", "1c", 0.5, 0.5, 0], ["In", "4i", 0, 0.5, 0.2952]], "relaxed_in": "r²SCAN", "starting_structure": "a calculated one from the Alexandria database"}, "ground_state": {"method": "r²SCAN", "program": "our DFT code", "energy_above_hull_meV_per_atom": 49, "magnetic_order": "none"}, "notes_on_the_results": {"notes": ["No value is given for the mean density of states from 0 to 0.3 eV, since the k-mesh may be too coarse for it.", "Within 1.5 eV of the Fermi level the density of states, per eV and atom and averaged over about 0.1 eV, is highest (0.45) at the upper end of that range. Within 1.5 eV of the Fermi level it is lowest (0.34) at −1.25 eV."]}, "run_times": {"this_property": ["Our DFT code, r²SCAN single point with density of states, 2 runs (7 atoms, 320 k-points, 1,764-point k-mesh for the density of states): 38 to 50 s each on 4 vCPUs (AMD EPYC).", "Of these, the runs added for the analysis of the shells (methods run: r²SCAN) used 2.5 vCPU-minutes.", "Of these, the runs added for the analysis of the Fermi level (methods run: r²SCAN) used 3.3 vCPU-minutes.", "A calculation may also rest on runs that weren't added for it."]}}